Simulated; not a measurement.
{"formula": "La3SnGe", "space_group": "Fmmm", "property": "plasma frequency and Fermi velocity", "method": {"name": "r²SCAN", "program": "The DFT code and BoltzTraP2 26.3.1", "known_error": "In our tests on 28 metals, its plasma frequencies missed the measured ones by 13% in the median and were mostly too high, most of all in the magnets Fe and FeSn, at 1.7 and 2.6 times the measured."}, "notes": ["BoltzTraP2 interpolated the bands from 2293 irreducible k-points. The sums over the Fermi surface are at 300 K, without spin–orbit coupling. The plasma frequency is Drude's, unscreened. All electrons are taken to have one mean free path λ, which isn't calculated. Correlations that make electrons heavier are left out.", "These are the figures of the magnetic order that is given, and can change much with that order."], "caution": "Some of these results are doubtful; see the notes after them.", "structure": {"cell": {"a": 7.55, "b": 9.754, "c": 16.432}, "sites": [["La", "8i", 0, 0, 0.1944], ["La", "16m", 0, 0.1935, 0.398], ["Sn", "8g", 0.1947, 0, 0], ["Ge", "8f", 0.25, 0.25, 0.25]], "relaxed_in": "r²SCAN", "starting_structure": "a calculated one from the Alexandria database"}, "values": {"plasma_frequency_eV": 1.44, "rms_fermi_velocity_1e5_m_per_s": 3.18, "resistivity_times_mean_free_path_1e-16_ohm_m2": 80.3, "lowest_plasma_frequency_eV": 0.91, "highest_plasma_frequency_eV": 2.14, "resistivity_times_mean_free_path_along_best_axis_1e-16_ohm_m2": 39.6, "resistivity_times_mean_free_path_along_worst_axis_1e-16_ohm_m2": 165}, "ground_state": {"method": "r²SCAN", "program": "dft", "energy_above_hull_meV_per_atom": 105, "magnetic_order": "antiferromagnetic"}, "notes_on_the_results": {"notes": ["The plasma frequency is 2.14 eV along a, 0.92 along b and 0.91 along c, with a root mean square of 1.44. On their own k-mesh, these sums have 0.24 states per eV and atom at the Fermi level.", "The resistivity times λ is 39.6 × 10⁻¹⁶ Ω m² along a, 165 along b and 165 along c, with a harmonic mean of 80.3.", "In this method it has few carriers, whose number rests on a slight overlap of the bands, so these figures are only rough.", "The remaining notes are on the crystal's structure and ground state.", "Only some starts reach its moments, and DFT often gives such a metal moments that the real one lacks, so this one's may not be real."]}, "run_times": {"this_property": ["r²SCAN single point with band energies, 11 runs (10 atoms, 297 k-points, spin-polarised): from 37 s (bands at 56 k-points) to 11 min (bands at 840 k-points) on 16 vCPUs, summing to 31 min.", "BoltzTraP2, band interpolation and Boltzmann transport, 5 runs (10 atoms, 14 bands): from 3 s (129 irreducible k-points) to 33 s (2,293 irreducible k-points) on 4 vCPUs (AMD EPYC), summing to 49 s.", "Together these used 8.4 vCPU-hours."]}}